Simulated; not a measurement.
{"formula": "BP", "space_group": "P6_3mc", "property": "electric field gradients and quadrupole couplings", "method": {"name": "r²SCAN", "program": "dft", "known_error": "In our tests on 74 crystals, 83 quadrupole couplings of various elements lay typically 10% from the measured ones, and within 25% four times in five, though small ones can be far off."}, "notes": ["The gradients are for atoms at rest. Vzz is the tensor's principal value of largest size. A coupling is the size of eQVzz/h, for the isotope's tabulated quadrupole moment Q (Stone, IAEA, INDC(NDS)-0833, 2021).", "The remaining notes are on the crystal's structure and ground state.", "A real form can lie above another if it is made at high pressure or temperature. DFT can also misrank two forms, as r²SCAN puts rutile above anatase, and hcp Co above bcc.", "The gap in r²SCAN is typically 20 to 30% too narrow, by our tests."], "values": {"sites": {"B": {"Vzz_1e21_V_per_m2": 0.143, "asymmetry": 0.0, "Vzz_axis": "along c (towards a neighbouring P)", "isotope": "11B", "quadrupole_coupling_size_MHz": 0.141, "highest_NQR_line_MHz": 0.07}, "P": {"Vzz_1e21_V_per_m2": 0.56, "asymmetry": 0.0}}}, "structure": {"cell": {"a": 3.191, "c": 5.295}, "sites": [["B", "2b", "1/3", "2/3", 0], ["P", "2b", "1/3", "2/3", 0.3742]], "relaxed_in": "r²SCAN", "starting_structure": "a calculated one from the Materials Project"}, "ground_state": {"method": "r²SCAN", "program": "dft", "energy_above_hull_meV_per_atom": 14, "magnetic_order": "none"}, "notes_on_the_results": {"notes": ["By Löwdin's projections, B's p orbital along the axis of Vzz holds 0.90 electrons, and the two across it 0.91 each on average. These counts move charge from anions to cations, so they compare only between sites with like neighbours, and to about 0.03 electron. So small an imbalance says little about the gradient.", "The remaining notes are on the crystal's structure and ground state.", "The crystal lies 14 meV per atom above another structure of this formula, a measured one (COD 1541726) in space group F-43m."]}, "run_times": {"this_property": ["r²SCAN single point with electric field gradients (4 atoms, 1,008 k-points): 1 s on 4 vCPUs (AMD EPYC).", "r²SCAN single point (4 atoms, 1,008 k-points): 3 s on 4 vCPUs (AMD EPYC).", "Together these used 16 vCPU-seconds."]}}